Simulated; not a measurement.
{"formula": "Cr2MnB2", "space_group": "P4/mbm", "property": "a calculation that gave no result", "of": {"calculation": "magnetocrystalline anisotropy", "settings": {"functional": "r2SCAN", "self-consistent": false}}, "method": {"name": "magnetocrystalline anisotropy, for the crystal as relaxed in r²SCAN", "program": "dft"}, "notes": ["The remaining notes are on the crystal's structure and ground state.", "r²SCAN puts the magnetic metals Cr, Fe and Co too low in energy beside many of their compounds, so one that has been made can seem unstable, most of all where that element is among its competing phases.", "r²SCAN can give a metal moments that are too large, or that the real one lacks, and can choose the wrong order."], "structure": {"cell": {"a": 5.533, "c": 2.934}, "sites": [["Cr", "4g", 0.1765, 0.6765, 0], ["Mn", "2b", 0, 0, 0.5], ["B", "4h", 0.3858, 0.8858, 0.5]], "relaxed_in": "r²SCAN", "starting_structure": "a calculated one from the Alexandria database"}, "ground_state": {"method": "r²SCAN", "program": "dft", "energy_above_hull_meV_per_atom": 10, "magnetic_order": "antiferromagnetic"}, "notes_on_the_results": {"notes": ["The anisotropy is not settled, since the spins' response to spin–orbit coupling comes out unstable. An unstable response may be the method's fault, or the calculated collinear order may be no minimum."]}, "run_times": {"this_calculation": ["r²SCAN single point with force-theorem magnetic anisotropy, stopped by an error, 3 runs (20 atoms, 325 k-points, spin-polarised): 57 s to 2.1 min each on 16 vCPUs (AMD EPYC), summing to 4.1 min."]}}